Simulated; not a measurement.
{"formula": "BaCaTiO4", "space_group": "P2_1/m", "property": "infrared spectrum", "method": {"name": "r²SCAN, from the harmonic vibrations at Γ and the Born charges", "program": "dft", "known_error": "In our tests of r²SCAN on 200 measured infrared and Raman lines of 41 crystals, half of the frequencies were within 1.6% and nine in ten within 7%, soft ones worst, but no intensity was compared with a measurement."}, "notes": ["By symmetry, the optical modes are 13Ag + 8Bg, seen in Raman spectra alone; and 7Au + 11Bu, seen in infrared spectra alone.", "Only a few kinds of bond are examined in naming a mode's motion, so it may also stretch others.", "The lines are at their harmonic, transverse frequencies, and a negative one is imaginary. Stability away from Γ wasn't calculated. Intensities are areas, averaged over directions and for a mole of the formula as it's written. A relative one has the largest as 100, and is null where symmetry forbids the line. Brackets give the direction of the field that is absorbed. Only the main shares of the kinetic energy are given.", "The remaining notes are on the crystal's structure and ground state.", "In a wide-gap oxide of Ti, V, Nb, Ta, Mo or W, the gap in r²SCAN is typically 0 to 15% below the measured edge of absorption, by our tests."], "caution": "Some of these results are doubtful; see the notes after them.", "values": {"infrared_active_lines": 18, "strongest_line_cm-1": null, "as_calculated_for_the_unstable_structure": {"strongest_line_cm-1": 708, "its_intensity_km_per_mol": 1063, "total_intensity_km_per_mol": 4762, "highest_polar_longitudinal_frequency_cm-1": 872, "lines": [{"frequency_cm-1": -42, "symmetry": "Au (∥ b)", "relative_intensity": 12, "raman_active": false, "kinetic_energy": "O 75%, Ca 23%", "motion": "turns TiO₄ groups"}, {"frequency_cm-1": 60, "symmetry": "Au (∥ b)", "relative_intensity": 12, "raman_active": false, "kinetic_energy": "Ba 45%, O 41%"}, {"frequency_cm-1": 65, "symmetry": "Bg", "relative_intensity": null, "raman_active": true, "kinetic_energy": "Ba 80%, O 15%"}, {"frequency_cm-1": 82, "symmetry": "Ag", "relative_intensity": null, "raman_active": true, "kinetic_energy": "Ba 89%"}, {"frequency_cm-1": 96, "symmetry": "Bu (⊥ b)", "relative_intensity": 5, "raman_active": false, "kinetic_energy": "Ba 51%, Ca 19%, O 18%"}, {"frequency_cm-1": 100, "symmetry": "Ag", "relative_intensity": null, "raman_active": true, "kinetic_energy": "Ba 85%"}, {"frequency_cm-1": 117, "symmetry": "Bg", "relative_intensity": null, "raman_active": true, "kinetic_energy": "O 41%, Ca 36%, Ti 23%"}, {"frequency_cm-1": 137, "symmetry": "Bg", "relative_intensity": null, "raman_active": true, "kinetic_energy": "O 60%, Ti 26%"}, {"frequency_cm-1": 146, "symmetry": "Ag", "relative_intensity": null, "raman_active": true, "kinetic_energy": "Ca 35%, O 29%, Ti 28%"}, {"frequency_cm-1": 159, "symmetry": "Au (∥ b)", "relative_intensity": 0, "raman_active": false, "kinetic_energy": "O 84%", "motion": "turns TiO₄ groups"}, {"frequency_cm-1": 165, "symmetry": "Bu (⊥ b)", "relative_intensity": 26, "raman_active": false, "kinetic_energy": "O 51%, Ba 37%"}, {"frequency_cm-1": 175, "symmetry": "Bg", "relative_intensity": null, "raman_active": true, "kinetic_energy": "O 77%, Ca 16%", "motion": "turns TiO₄ groups"}, {"frequency_cm-1": 176, "symmetry": "Ag", "relative_intensity": null, "raman_active": true, "kinetic_energy": "O 58%, Ca 26%"}, {"frequency_cm-1": 182, "symmetry": "Bu (⊥ b)", "relative_intensity": 9, "raman_active": false, "kinetic_energy": "O 79%", "motion": "turns TiO₄ groups"}, {"frequency_cm-1": 188, "symmetry": "Ag", "relative_intensity": null, "raman_active": true, "kinetic_energy": "O 57%, Ti 33%", "motion": "shifts TiO₄ groups"}, {"frequency_cm-1": 231, "symmetry": "Au (∥ b)", "relative_intensity": 8, "raman_active": false, "kinetic_energy": "O 50%, Ca 34%, Ti 16%"}, {"frequency_cm-1": 233, "symmetry": "Ag", "relative_intensity": null, "raman_active": true, "kinetic_energy": "Ca 59%, O 21%"}, {"frequency_cm-1": 241, "symmetry": "Bu (⊥ b)", "relative_intensity": 8, "raman_active": false, "kinetic_energy": "Ca 62%, O 21%"}, {"frequency_cm-1": 251, "symmetry": "Bg", "relative_intensity": null, "raman_active": true, "kinetic_energy": "O 74%, Ca 26%"}, {"frequency_cm-1": 254, "symmetry": "Bu (⊥ b)", "relative_intensity": 51, "raman_active": false, "kinetic_energy": "Ca 68%, O 29%"}, {"frequency_cm-1": 266, "symmetry": "Au (∥ b)", "relative_intensity": 4, "raman_active": false, "kinetic_energy": "O 70%, Ti 27%", "motion": "bends TiO₄ groups"}, {"frequency_cm-1": 273, "symmetry": "Ag", "relative_intensity": null, "raman_active": true, "kinetic_energy": "Ca 48%, O 44%"}, {"frequency_cm-1": 292, "symmetry": "Au (∥ b)", "relative_intensity": 13, "raman_active": false, "kinetic_energy": "O 92%"}, {"frequency_cm-1": 313, "symmetry": "Bg", "relative_intensity": null, "raman_active": true, "kinetic_energy": "O 79%"}, {"frequency_cm-1": 318, "symmetry": "Ag", "relative_intensity": null, "raman_active": true, "kinetic_energy": "O 95%", "motion": "bends TiO₄ groups"}, {"frequency_cm-1": 321, "symmetry": "Bu (⊥ b)", "relative_intensity": 3, "raman_active": false, "kinetic_energy": "O 75%, Ti 20%", "motion": "bends TiO₄ groups"}, {"frequency_cm-1": 349, "symmetry": "Bg", "relative_intensity": null, "raman_active": true, "kinetic_energy": "O 88%", "motion": "bends TiO₄ groups"}, {"frequency_cm-1": 372, "symmetry": "Bu (⊥ b)", "relative_intensity": 0, "raman_active": false, "kinetic_energy": "O 69%, Ti 23%", "motion": "bends TiO₄ groups"}, {"frequency_cm-1": 376, "symmetry": "Ag", "relative_intensity": null, "raman_active": true, "kinetic_energy": "O 84%", "motion": "bends TiO₄ groups"}, {"frequency_cm-1": 423, "symmetry": "Ag", "relative_intensity": null, "raman_active": true, "kinetic_energy": "O 81%", "motion": "bends TiO₄ groups"}, {"frequency_cm-1": 445, "symmetry": "Bu (⊥ b)", "relative_intensity": 14, "raman_active": false, "kinetic_energy": "O 83%", "motion": "bends TiO₄ groups"}, {"frequency_cm-1": 664, "symmetry": "Au (∥ b)", "relative_intensity": 77, "raman_active": false, "kinetic_energy": "O 67%, Ti 33%", "motion": "stretches Ti–O antisymmetrically"}, {"frequency_cm-1": 678, "symmetry": "Bg", "relative_intensity": null, "raman_active": true, "kinetic_energy": "O 65%, Ti 34%", "motion": "stretches Ti–O antisymmetrically"}, {"frequency_cm-1": 708, "symmetry": "Bu (⊥ b)", "relative_intensity": 100, "raman_active": false, "kinetic_energy": "O 65%, Ti 34%", "motion": "stretches Ti–O antisymmetrically"}, {"frequency_cm-1": 714, "symmetry": "Ag", "relative_intensity": null, "raman_active": true, "kinetic_energy": "O 62%, Ti 37%", "motion": "stretches Ti–O antisymmetrically"}, {"frequency_cm-1": 723, "symmetry": "Bu (⊥ b)", "relative_intensity": 54, "raman_active": false, "kinetic_energy": "O 78%, Ti 21%", "motion": "stretches Ti–O"}, {"frequency_cm-1": 733, "symmetry": "Ag", "relative_intensity": null, "raman_active": true, "kinetic_energy": "O 72%, Ti 27%", "motion": "stretches Ti–O"}, {"frequency_cm-1": 777, "symmetry": "Ag", "relative_intensity": null, "raman_active": true, "kinetic_energy": "O 91%", "motion": "stretches Ti–O"}, {"frequency_cm-1": 803, "symmetry": "Bu (⊥ b)", "relative_intensity": 52, "raman_active": false, "kinetic_energy": "O 87%", "motion": "stretches Ti–O"}]}}, "structure": {"cell": {"a": 5.854, "b": 5.942, "c": 7.116, "beta": 108.02}, "sites": [["Ba", "2e", 0.2229, 0.25, 0.4374], ["Ca", "2e", 0.3132, 0.25, 0.9643], ["Ti", "2e", 0.7648, 0.25, 0.831], ["O", "2e", 0.9528, 0.25, 0.6696], ["O", "2e", 0.9672, 0.25, 0.0759], ["O", "4f", 0.4497, 0.5173, 0.2122]], "relaxed_in": "r²SCAN", "starting_structure": "a calculated one from the Alexandria database"}, "ground_state": {"method": "r²SCAN", "program": "dft", "energy_above_hull_meV_per_atom": 98, "magnetic_order": "none"}, "notes_on_the_results": {"notes": ["No line or strength counts as a value, since the structure is unstable.", "The Born charges, as means over directions and each element's atoms, are 2.77 for Ba, 2.28 for Ca, 3.19 for Ti and −2.06 for O. A line's dipole needn't follow from the mean Born charges, since their principal values run from 2.31 to 3.61 for Ba, from 1.86 to 2.71 for Ca and from −3.51 to −1.27 for O.", "An imaginary frequency means that in r²SCAN the crystal would distort along that vibration. Moving the atoms along the vibration at 42i cm⁻¹ would lower the space group to P2_1."]}, "run_times": {"this_property": ["r²SCAN DFPT Γ-point phonons, permittivity and Born charges with their ground state (14 atoms, 40 k-points, further k-points of its own for the field's response): 47 s on 16 vCPUs (Intel Xeon)."]}}